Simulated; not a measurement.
{"formula": "K2TeCl6", "space_group": "Fm-3m", "property": "relaxed structure and formation energy", "method": {"name": "r²SCAN+rVV10", "program": "dft", "known_error": "On compounds with a large volume per atom in our tests, it missed measured formation enthalpies by 0.06 eV per atom and volumes by 1.7% on average."}, "notes": ["A learned potential took the relaxation's first steps, and DFT finished it. No distortion of lower symmetry was looked for, except any that an order of spins or orbitals brings, so the crystal may be unstable against one.", "The values with spin–orbit coupling rest on a further run, with no atom moved. All the others leave it out.", "The hull is built from a list of measured and predicted phases of these elements, in the same method. Most of those were relaxed by a learned potential and then loosely by DFT, which in a few left the potential's cell as it was.", "The formation energy is relative to bcc K, trigonal Te and Cl₂ molecules.", "A real form can lie above another if it is made at high pressure or temperature. DFT can also misrank two forms, as r²SCAN puts rutile above anatase, and hcp Co above bcc.", "The gap of a halide in r²SCAN+rVV10 is typically 25 to 35% too narrow, by our tests."], "structure": {"cell": {"a": 10.033}, "sites": [["K", "8c", 0.25, 0.25, 0.25], ["Te", "4a", 0, 0, 0], ["Cl", "24e", 0.2528, 0, 0]], "relaxed_in": "r²SCAN+rVV10", "before_relaxation": {"source": "a calculated one from the Materials Project", "space_group": "Fm-3m", "cell": {"a": 10.147}, "sites": [["K", "8c", 0.25, 0.25, 0.25], ["Te", "4a", 0, 0, 0], ["Cl", "24e", 0.2505, 0, 0]]}}, "values": {"formation_energy_eV_per_atom": -1.507, "energy_above_hull_meV_per_atom": 15, "cohesive_energy_eV_per_atom": 2.87, "band_gap_eV": 2.59, "gap_is_direct": false, "least_direct_gap_eV": 2.89, "density_g_per_cm3": 2.75, "volume_Å3_per_atom": 28.05, "magnetic_order": "none", "formation_energy_with_spin_orbit_eV_per_atom": -1.501, "band_gap_with_spin_orbit_eV": 2.5, "least_direct_gap_with_spin_orbit_eV": 2.79, "dimensions_of_bonding": 3, "is_polar": false, "nearest_neighbours_Å": {"Te–Cl": 2.54, "K–Cl": 3.55}, "neighbours": {"K": "12 Cl at 3.55 Å [KCl₁₂ cuboctahedron]", "Te": "6 Cl at 2.54 Å [TeCl₆ octahedron]", "Cl": "1 Te at 2.54 Å and 4 K at 3.55 Å"}, "lowest_mixture_of_other_formulas": [{"formula": "TeCl4", "space_group": "C2/c", "share_of_atoms": 0.556, "formation_energy_eV_per_atom": -0.803, "structure_is_from": "the Materials Project"}, {"formula": "KCl", "space_group": "Fm-3m", "share_of_atoms": 0.444, "formation_energy_eV_per_atom": -2.288, "structure_is_from": "the Materials Project"}], "energy_above_that_mixture_meV_per_atom": -44}, "measured": ["Measured on K2TeCl6 (phase not stated): density 2.645 g/cm³.", "Measured on K2TeCl6 (phase not stated): density 2.68 g/cm³.", "Measured: volume 28.96 Å³/atom (diffraction)."], "notes_on_the_results": {"notes": ["The crystal lies 15 meV per atom above another structure of this formula, one built by analogy with a form of K₂TeBr₆, in space group P2_1/c. That structure has a formation energy of −1.523 eV per atom and 28.4 Å³ per atom, and is listed with 18 atoms in its primitive cell. On its own mesh of k-points, that structure's gap is 3.0 eV in r²SCAN+rVV10.", "The relaxed crystal is itself among the listed phases, one from the Materials Project, and the Materials Project or the COD lists a sample in its space group.", "No moments survive from a start with parallel spins.", "The band gap is indirect, from W to L. The least direct gap lies at L."]}, "run_times": {"relaxation_and_ground_state": ["r²SCAN+rVV10 single point, 2 runs (9 atoms): 6 s (3×3×3 k-mesh) and 15 s (4×4×4 k-mesh, spin-polarised) on 4 vCPUs (AMD EPYC).", "r²SCAN+rVV10 relaxation (9 atoms, 4×4×4 k-mesh, 6 steps): 61 s on 4 vCPUs (AMD EPYC).", "r²SCAN+rVV10 relaxation (9 atoms, 6×6×6 k-mesh, 2 steps): 15 s on 16 vCPUs (Intel Xeon).", "r²SCAN+rVV10 single point with band energies, 2 runs (9 atoms, 4×4×4 k-mesh): 8 s (bands at 21 k-points) and 13 s (bands at 13 k-points) on 4 vCPUs (AMD EPYC).", "r²SCAN+rVV10+SOC single point with band energies (9 atoms, 3×3×3 k-mesh, bands at 10 k-points): 18 s on 16 vCPUs (AMD EPYC).", "Together these used 16 vCPU-minutes."]}}